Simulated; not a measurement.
{"formula": "C12H10CrO3S", "space_group": "P2_1", "property": "relaxed structure and formation energy", "method": {"name": "r²SCAN+rVV10", "program": "dft", "known_error": "On molecular and organic crystals with hydrogen in our tests, none with a Hubbard U, it put 14 formation energies 0.1 eV per atom below their measured enthalpies, and made volumes 5% too small, on average. Its competing phases and elements may have used any of our builds. Put on one zero, their energies agreed within 0.13 meV per atom in nine of ten, but about one magnetic run in fifty ended in another state."}, "notes": ["The hull is built from a list of measured and predicted phases of these elements, in the same method. Most of those were relaxed by a learned potential and then loosely by DFT, which in a few left the potential's cell as it was.", "In our tests the cohesive energies of 22 transition metals missed by 0.4 eV per atom on average, and a compound carries its elements' errors in proportion.", "The formation energy leaves out zero-point energy, which matters with so much hydrogen.", "The cohesive energy is relative to free atoms, and not to free molecules.", "An organic compound can lie far above the hull and still keep, since its bonds change only over high barriers.", "The groups are judged by their atoms' distances, and leave out bonds to metals.", "A label such as H1 counts that element's sites, in the structure's order.", "Our list of phases has no other structure of this formula, so none was compared.", "In a crystal of molecules, the gap in r²SCAN+rVV10 was typically 35 to 45% narrower than by G₀W₀ in our tests."], "structure": {"cell": {"a": 6.447, "b": 8.739, "c": 10.038, "beta": 92.66}, "sites": [["Cr", "2a", 0.0385, -0.0014, 0.2395], ["H", "2a", 0.08, 0.2644, 0.5131], ["H", "2a", 0.1888, 0.3504, 0.0991], ["H", "2a", 0.2247, 0.967, 0.5201], ["H", "2a", 0.3033, 0.7516, 0.3669], ["H", "2a", 0.3586, 0.0703, 0.0421], ["H", "2a", 0.3748, 0.8038, 0.1303], ["H", "2a", 0.3452, 0.3143, 0.5076], ["H", "2a", 0.4109, 0.8896, 0.7256], ["H", "2a", 0.4204, 0.8434, 0.8967], ["H", "2a", 0.4874, 0.5239, 0.1569], ["C", "2a", 0.0965, 0.5791, 0.9062], ["C", "2a", 0.1094, 0.3232, 0.7922], ["C", "2a", 0.1638, 0.5785, 0.6617], ["C", "2a", 0.2074, 0.2808, 0.4467], ["C", "2a", 0.2527, 0.1411, 0.3671], ["C", "2a", 0.26, 0.9895, 0.4174], ["C", "2a", 0.2804, 0.3357, 0.1924], ["C", "2a", 0.2903, 0.1704, 0.2328], ["C", "2a", 0.3057, 0.8687, 0.3314], ["C", "2a", 0.3369, 0.0482, 0.1467], ["C", "2a", 0.3465, 0.8982, 0.1964], ["C", "2a", 0.4972, 0.4027, 0.1811], ["O", "2a", 0.1848, 0.6321, 0.9987], ["O", "2a", 0.2077, 0.2144, 0.8152], ["O", "2a", 0.2841, 0.6383, 0.5966], ["S", "2a", 0.1359, 0.428, 0.324]], "relaxed_in": "r²SCAN+rVV10", "before_relaxation": {"source": "a measured one from the Crystallography Open Database", "space_group": "P2_1", "cell": {"a": 6.581, "b": 8.758, "c": 10.333, "beta": 93.88}, "sites": [["Cr", "2a", 0.0362, 0, 0.244], ["H", "2a", 0.1039, 0.2672, 0.4996], ["H", "2a", 0.1926, 0.3436, 0.1093], ["H", "2a", 0.2103, 0.9709, 0.5039], ["H", "2a", 0.2766, 0.7623, 0.3648], ["H", "2a", 0.321, 0.0594, 0.0569], ["H", "2a", 0.3331, 0.8074, 0.1399], ["H", "2a", 0.3399, 0.3138, 0.4951], ["H", "2a", 0.4279, 0.8846, 0.7423], ["H", "2a", 0.4501, 0.8414, 0.893], ["H", "2a", 0.4778, 0.5056, 0.1542], ["C", "2a", 0.1011, 0.5828, 0.8993], ["C", "2a", 0.1137, 0.3232, 0.7882], ["C", "2a", 0.162, 0.5793, 0.6586], ["C", "2a", 0.2158, 0.2837, 0.4418], ["C", "2a", 0.2535, 0.142, 0.3655], ["C", "2a", 0.2591, 0.9912, 0.416], ["C", "2a", 0.2767, 0.3338, 0.1931], ["C", "2a", 0.2838, 0.1682, 0.234], ["C", "2a", 0.2984, 0.8691, 0.3344], ["C", "2a", 0.3242, 0.0433, 0.1528], ["C", "2a", 0.3311, 0.8957, 0.2012], ["C", "2a", 0.4878, 0.3969, 0.1766], ["O", "2a", 0.1892, 0.6353, 0.9891], ["O", "2a", 0.2104, 0.2164, 0.8108], ["O", "2a", 0.2811, 0.6363, 0.5963], ["S", "2a", 0.1465, 0.4298, 0.3214]]}}, "values": {"formation_energy_eV_per_atom": -0.223, "energy_above_hull_meV_per_atom": 277, "cohesive_energy_eV_per_atom": 5.08, "band_gap_eV": 3.26, "gap_is_direct": false, "least_direct_gap_eV": 3.27, "density_g_per_cm3": 1.68, "volume_Å3_per_atom": 10.46, "magnetic_order": "none", "covalent_groups_of_non_metals_per_formula_unit": {"C9H10S": 1, "CO": 3}, "dimensions_of_bonding": 0, "is_polar": true, "nearest_neighbours_Å": {"H–C": 1.08, "C–O": 1.16, "C–C": 1.4, "Cr–C": 1.81, "C–S": 1.83}, "neighbours": {"Cr": "9 C (3 at 1.81 to 1.82 and 6 at 2.21 to 2.24 Å)", "H1, H2, H3, H4, H5, H6, H7, H8, H9 and H10": "1 C at 1.08 to 1.09 Å", "C1, C2 and C3": "1 O at 1.16 Å and 1 Cr at 1.81 to 1.82 Å (O–C–Cr 175 to 179°)", "C4": "2 H at 1.09 Å (108° apart), 1 C at 1.50 Å and 1 S at 1.83 Å (C–C–S 105°)", "C5 and C8": "3 C at 1.40 to 1.50 Å and 1 Cr at 2.21 to 2.22 Å", "C6, C9, C10 and C11": "1 H at 1.08 Å, 2 C at 1.40 to 1.42 Å (C–C–C 119 to 120°) and 1 Cr at 2.22 to 2.24 Å", "C7": "1 H at 1.09 Å, 2 C at 1.50 and 1.52 Å (C–C–C 111°) and 1 S at 1.84 Å", "C12": "3 H at 1.09 Å and 1 C at 1.52 Å", "O1, O2 and O3": "1 C at 1.16 Å", "S": "2 C at 1.83 and 1.84 Å (93° apart)"}, "lowest_mixture_of_other_formulas": [{"formula": "C", "share_of_atoms": 0.398}, {"formula": "CH4", "space_group": "I-43m", "share_of_atoms": 0.232, "formation_energy_eV_per_atom": -0.258, "structure_is_from": "the Materials Project"}, {"formula": "H2O", "space_group": "R-3", "share_of_atoms": 0.222, "formation_energy_eV_per_atom": -1.067, "structure_is_from": "the Materials Project"}, {"formula": "Cr(OH)3", "space_group": "R-3", "share_of_atoms": 0.086, "formation_energy_eV_per_atom": -1.597, "structure_is_by_analogy": true}, {"formula": "Cr2S3", "space_group": "R-3", "share_of_atoms": 0.062, "formation_energy_eV_per_atom": -1.059, "structure_is_from": "the Materials Project"}], "energy_above_that_mixture_meV_per_atom": 277}, "measured": ["Measured at 150 K: a = 6.581 Å, b = 8.758 Å, c = 10.333 Å and β = 93.88° (Ariffin et al., Journal of the Chemical Society, Perkin Transactions 1, 1999; COD 7213155). The relaxed volume is 4.9% smaller. In the measured cell, the relaxed fractional coordinates put every atom but H within 0.12 Å of its measured place, and every H within 0.32 Å. A measured place of H is often rough, above all where it was found with X-rays, which hardly see H and put it too near the atom that it is bonded to."], "notes_on_the_results": {"notes": ["DFT reaches this structure both by itself and after a learned potential has taken the relaxation's first steps. No distortion of lower symmetry was looked for, except any that an order of spins or orbitals brings, so the crystal may be unstable against one.", "The strongest bonds, judged by their lengths, form separate CrH₁₀C₁₂O₃S groups, and the shortest contact between those is H–H at 2.31 Å. Between atoms other than H it is C–O at 2.99 Å.", "The formation energy is relative to antiferromagnetic bcc Cr, H₂ molecules, graphite, O₂ molecules and orthorhombic S₈.", "No moments survive from a start with parallel spins.", "The band gap is indirect, from Γ to the zone-boundary point k = (0.5, 0, 0). The least direct gap lies at the zone-boundary point k = (0.5, 0, 0). Here k is in the reciprocal axes of the conventional cell."]}, "run_times": {"relaxation_and_ground_state": ["The learned potential PET-OMat, first guess at the structure, which DFT may not use (54 atoms): 32 s on 4 vCPUs (Intel Xeon).", "r²SCAN+rVV10 single point, 2 runs (54 atoms, spin-polarised): 13 s (24 k-points) and 17 s (16 k-points) on 16 vCPUs (AMD EPYC).", "r²SCAN+rVV10 relaxation, 5 runs (54 atoms): from 14 s (12 k-points, 3 steps) to 43 s (16 k-points, 15 steps) on 16 vCPUs, summing to 1.9 min.", "r²SCAN+rVV10 single point with band energies, 3 runs (54 atoms, 24 k-points): from 14 s (bands at 10 k-points) to 32 s (bands at 55 k-points) on 16 vCPUs, summing to 70 s.", "Together these used 60 vCPU-minutes."]}}